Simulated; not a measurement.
{"material": "ZrO2 with Lu on 3.12% of the cation sites and Ta on 3.12% of the cation sites, stress-free", "series": ["Fluorite oxides with 1 Lu on cation sites and 1 Ta on cation sites, in a cell of 32 formula units, stress-free: the host changes", "ZrO2 with 1 X on cation sites and 1 Ta on cation sites, in a cell of 32 formula units, stress-free: the element X changes", "ZrO2 with n Lu on cation sites and n Ta on cation sites, in a cell of 32 formula units, stress-free: the number n changes"], "method": "Plane-wave PAW DFT in our DFT code, with static nuclei, in a neutral periodic cell of 32 formula units, Zr30LuTaO64. Structures were searched with the learned potential PET-MAD, which also proposed the steps, and relaxed on r²SCAN+rVV10's forces at the k-point (¼, ¼, ¼). Values in r²SCAN, PBEsol and LDA are each relaxed again in that functional, on its own lattice, and HSE06's are single points on the r²SCAN+rVV10 structures. Energies, gaps and charges are taken on four k-points that include Γ, after a search for lower electronic states, which also tries spin in the main method, and in the others if the gap is narrow. A gap is between the last filled and the first empty level there, a defect's included. The smooth cutoff is centred at 570 eV, or 510 eV in HSE06. The cell's edges are free and its angles held. The polar phase's long axis is a, its polar and spacer layers alternate along b, and its polar axis is c. Space groups are those of the pure oxides. The starting state was tested for a plateau by relaxing its atoms further, towards 0.001 eV/Å, and then its cell if they moved, and any fall of over 0.5 meV per formula unit was kept. The reversed states and any minimum on a route weren't tested so. The cations are in one fixed quasi-random arrangement. Coordinations are Hoppe's effective ones, with their weighted bond lengths. The dopants' and vacancies' sites aren't searched again in the reversed state, so it can differ in energy. Uniform reversal is a climbing elastic band on which the rows of anions along c are held in step, as is the ions' net shift along a and b. The atoms are otherwise free. A barrier is its top over the starting state. That top wasn't tested for a second unstable direction, so a lower way may lie beside it. The polarisation is half the charge that a reversal moves along c, by Berry phases. Those phases, and the images' and the reversed state's energies, are at (¼, ¼, ¼). The steepest slope is the field along c at which the band's own path would run downhill throughout. Nothing is relaxed in a field, so it only estimates the intrinsic coercive field. Real films switch by nuclei and moving walls, at lower fields. The free path holds no atoms, and its barrier depends on the cell's size. It was searched with PET-MAD, on which its way between the saddles rests. The other methods have only the saddle that is highest in the main one.", "known_errors": ["The checks against measurements give mean differences, for r²SCAN+rVV10 unless another method is named. Our marks were set beforehand. A value's is in brackets, and changes between compositions or stresses have to be within 50% of their size, with 80% going the right way.", "The polarisation by the tetragonal route, against spontaneous ones inferred from Y-doped HfO2 films: 12% off on 3 values (mark 20%). This met our marks.", "That polarisation, against √3 times the remanent one of (111) HfO2 films with Ce, Y or Zr: 2.1 times as large on 5 values (mark 20%); the changes are 46% off; 2 of 2 go the right way. This missed our marks. A remanent value counts only the part of a film that is polar and switches.", "The steepest slope of a uniform reversal's energy against its polarisation, on the route where it's least, against the coercive fields along c of (111) HfO2 films with Ce, Y or Zr: 7.7 times as large on 5 values (mark 50%). This missed our marks. Films switch by nuclei and moving walls.", "Barriers have no measured values. Other dopants weren't checked, nor the effects of vacancies or strain.", "VASP's r²SCAN+rVV10 differs by 4% on 22 barriers (of 74 meV per formula unit on average).", "In undoped crystals, on 24 barriers (of 106 meV per formula unit on average), the differences from the RPA are 5% for r²SCAN+rVV10, 7% for r²SCAN, 5% for PBEsol, 9% for LDA and 12% for HSE06.", "The free path is searched twice, the second time harder, and the lower sound one is kept. ", "Our DFT code warns that the Berry phases' mesh is coarse, but 2×2×4 k-points changed 15 polarisations by 0.3% at most.", "Another quasi-random arrangement of the dopants changed 48 uniform barriers by 11% on average, and 37 meV per formula unit at most."], "doubts": ["Some of these results are doubtful; see the notes after them."], "starting_state": {"r²SCAN+rVV10": {"a_b_c_A": [5.27, 5.06, 5.083], "volume_per_cation_site_A3": 33.89, "by_element": {"Lu": {"coordination": 6.8, "bond_A": 2.23, "bader_charge_e": 2.22}, "Zr": {"coordination": 6.7, "bond_A": 2.146, "bader_charge_e": 2.69}, "Ta": {"coordination": 6.6, "bond_A": 2.045, "bader_charge_e": 3.04}, "O": {"coordination": 3.4, "bond_A": 2.142, "bader_charge_e": -1.34}}, "mean_anion_shifts_from_fluorite_A": {"tetragonal_along_a": 0.358, "polar_along_c": 0.287, "antipolar_along_c": 0.281}}, "gap_eV": {"r²SCAN+rVV10": 4.13, "HSE06": 5.25}}, "uniform_reversal": {"by the tetragonal structure": {"motion": "The threefold oxygens go back through their fluorite sites, and the same layers end polar.", "barrier_meV_per_formula_unit": {"r²SCAN+rVV10": 41.1, "r²SCAN": 39.5, "PBEsol": 40.6, "LDA": 38.4, "HSE06": 39.7}, "polarisation_uC_per_cm2": {"r²SCAN+rVV10": 53.5, "r²SCAN": 51.5, "PBEsol": 54.3, "LDA": 56.4}, "steepest_slope_as_a_field_there_and_back_MV_per_cm": {"r²SCAN+rVV10": [10.8, 10.9], "r²SCAN": [10.3, 10.3], "PBEsol": [11.2, 10.8], "LDA": [11.1, 11.3]}, "reversed_state's_energy_meV_per_formula_unit": {"r²SCAN+rVV10": -1.3, "r²SCAN": -1.3, "PBEsol": -1.1, "LDA": -1.0}, "r²SCAN+rVV10": {"tetragonal_minimum": "yes", "anions'_mean_travel_against_the_cations_A": 0.575, "effective_charge_of_an_anion_over_that_travel_e": -1.97, "images": {"charge_switched_uC_per_cm2": [0.0, 7.5, 14.5, 21.7, 29.1, 40.0, 53.6, 67.1, 77.9, 85.4, 92.5, 99.6, 107.1], "energy_meV_per_formula_unit": [0.0, 7.0, 22.2, 36.2, 41.0, 33.9, 26.5, 33.7, 40.5, 35.3, 21.0, 5.7, -1.3], "largest_force_left_eV_per_A": 0.04}}, "top": {"r²SCAN+rVV10": {"a_b_c_A": [5.244, 5.088, 5.095], "volume_per_cation_site_A3": 33.99, "by_element": {"Lu": {"coordination": 6.9, "bond_A": 2.243, "bader_charge_e": 2.23}, "Zr": {"coordination": 6.3, "bond_A": 2.137, "bader_charge_e": 2.69}, "Ta": {"coordination": 5.4, "bond_A": 1.99, "bader_charge_e": 3.02}, "O": {"coordination": 3.2, "bond_A": 2.133, "bader_charge_e": -1.34}}, "mean_anion_shifts_from_fluorite_A": {"tetragonal_along_a": 0.305, "polar_along_c": 0.122, "antipolar_along_c": 0.091}}, "gap_eV": {"r²SCAN+rVV10": 4.32, "HSE06": 5.49}}}, "with the layers changing roles": {"motion": "The spacer layers turn polar as the polar ones turn into spacers. Halfway is the Pbcn structure, or the tetragonal one where the antipolar shift vanishes.", "barrier_meV_per_formula_unit": {"r²SCAN+rVV10": 102.8, "r²SCAN": 72.7, "PBEsol": 101.9, "HSE06": 53.5}, "HSE06_along_the_band": {"about": "The r²SCAN+rVV10 top is image 6, where the start is 0. HSE06 was run on each inner image whose r²SCAN+rVV10 energy over the start is positive and exceeds 80% of HSE06's at that top, and its highest counts as its top. Its own path wasn't relaxed.", "energy_by_image_meV_per_formula_unit": {"2": 30.1, "3": 50.2, "4": 52.6, "5": 42.3, "6": 35.5, "7": 44.7, "8": 53.5, "9": 50.8, "10": 30.3}}, "another_way": "In r²SCAN+rVV10 this band keeps an antipolar shift halfway, as the Pbcn structure does. A second band to the same state, begun by the tetragonal structure, has a barrier of 41.4 meV per formula unit. So this route's other values aren't for the lowest way to that state.", "polarisation_uC_per_cm2": {"r²SCAN+rVV10": 53.5, "r²SCAN": 51.5, "PBEsol": 54.3, "LDA": 56.4}, "steepest_slope_as_a_field_there_and_back_MV_per_cm": {"r²SCAN+rVV10": [15.5, 15.5], "r²SCAN": [12.3, 12.5], "PBEsol": [15.2, 15.3]}, "reversed_state's_energy_meV_per_formula_unit": {"r²SCAN+rVV10": -0.1, "r²SCAN": 0.0, "PBEsol": -0.1, "LDA": -0.1}, "no_field": "In LDA the band takes another way, or is too irregular for one.", "antipolar_shift_near_halfway_A": {"r²SCAN+rVV10": 0.36, "r²SCAN": 0.38, "PBEsol": 0.36, "LDA": 0.0}, "r²SCAN+rVV10": {"anions'_mean_travel_against_the_cations_A": 0.575, "effective_charge_of_an_anion_over_that_travel_e": -1.97, "images": {"charge_switched_uC_per_cm2": [0.0, 10.9, 23.3, 34.5, 44.2, 52.7, 53.1, 55.2, 63.0, 72.5, 83.7, 96.3, 107.0], "energy_meV_per_formula_unit": [0.0, 12.8, 47.7, 82.5, 100.0, 102.6, 102.9, 102.7, 99.7, 82.2, 47.5, 12.5, -0.1], "largest_force_left_eV_per_A": 0.04}}, "top": {"r²SCAN+rVV10": {"a_b_c_A": [5.673, 4.997, 5.204], "volume_per_cation_site_A3": 36.88, "by_element": {"Lu": {"coordination": 5.8, "bond_A": 2.188, "bader_charge_e": 2.23}, "Zr": {"coordination": 5.7, "bond_A": 2.095, "bader_charge_e": 2.7}, "Ta": {"coordination": 5.7, "bond_A": 1.987, "bader_charge_e": 3.05}, "O": {"coordination": 2.9, "bond_A": 2.092, "bader_charge_e": -1.35}}, "mean_anion_shifts_from_fluorite_A": {"tetragonal_along_a": 0.556, "polar_along_c": 0.003, "antipolar_along_c": 0.36}}, "gap_eV": {"r²SCAN+rVV10": 4.73, "HSE06": 5.88}}}, "across the cation planes": {"motion": "The threefold oxygens go on through a plane of cations, by the Pbcm structure. That moves charge the opposite way to the other two routes.", "barrier_meV_per_formula_unit": {"r²SCAN+rVV10": 131.1, "r²SCAN": 144.1, "PBEsol": 136.3, "LDA": 132.7, "HSE06": 165.1}, "polarisation_uC_per_cm2": {"r²SCAN+rVV10": 66.6, "r²SCAN": 68.1, "PBEsol": 66.4, "LDA": 66.2}, "steepest_slope_as_a_field_there_and_back_MV_per_cm": {"r²SCAN+rVV10": [13.9, 14.0], "r²SCAN": [14.9, 15.0], "PBEsol": [14.7, 14.9], "LDA": [14.6, 14.8]}, "reversed_state's_energy_meV_per_formula_unit": {"r²SCAN+rVV10": 0.0, "r²SCAN": 0.0, "PBEsol": 0.0, "LDA": 0.0}, "r²SCAN+rVV10": {"anions'_mean_travel_against_the_cations_A": 0.696, "effective_charge_of_an_anion_over_that_travel_e": -2.02, "images": {"charge_switched_uC_per_cm2": [0.0, 8.6, 19.2, 32.9, 49.1, 66.8, 84.3, 100.3, 114.0, 124.6, 133.3], "energy_meV_per_formula_unit": [0.0, 8.2, 33.4, 73.3, 113.7, 131.0, 114.0, 73.8, 33.7, 8.2, 0.0], "largest_force_left_eV_per_A": 0.03}}, "top": {"r²SCAN+rVV10": {"a_b_c_A": [5.296, 5.01, 4.981], "volume_per_cation_site_A3": 33.04, "by_element": {"Lu": {"coordination": 6.4, "bond_A": 2.225, "bader_charge_e": 2.21}, "Zr": {"coordination": 6.1, "bond_A": 2.127, "bader_charge_e": 2.68}, "Ta": {"coordination": 5.8, "bond_A": 2.004, "bader_charge_e": 3.02}, "O": {"coordination": 3.0, "bond_A": 2.111, "bader_charge_e": -1.34}}, "mean_anion_shifts_from_fluorite_A": {"tetragonal_along_a": 0.371, "polar_along_c": 0.623, "antipolar_along_c": 0.623}}, "gap_eV": {"r²SCAN+rVV10": 4.23, "HSE06": 5.3}}}}, "easiest_uniform_route": {"r²SCAN+rVV10": "by the tetragonal structure or with the layers changing roles (within 2 meV)", "note": "r²SCAN+rVV10 counts the second band with the layers changing roles. The other methods have only the first bands."}, "lowest_free_path_found": {"search": "PET-MAD relaxed 14 paths, towards 3 reversed states. The one that was kept, by its r²SCAN+rVV10 top, began as the route by the tetragonal structure, taken as a moving front. It has 2 high summits in PET-MAD, of which r²SCAN+rVV10 refined 2. No path began from the second, lower band with the layers changing roles, which might have led to a lower one.", "barrier_meV_per_formula_unit": {"r²SCAN+rVV10": 36.3, "r²SCAN": 35.8, "PBEsol": 35.5, "LDA": 31.2, "HSE06": 35.2}, "r²SCAN+rVV10": {"barrier_eV_per_cell": 1.16, "barrier_over_the_lowest_uniform_one": 0.88, "rows_of_oxygen_at_the_top": {"under a fifth of the way": 2, "on their way": 6, "over four fifths of the way": 0}}, "top": {"r²SCAN+rVV10": {"a_b_c_A": [5.237, 5.088, 5.094], "volume_per_cation_site_A3": 33.93, "by_element": {"Lu": {"coordination": 7.2, "bond_A": 2.259, "bader_charge_e": 2.23}, "Zr": {"coordination": 6.4, "bond_A": 2.141, "bader_charge_e": 2.69}, "Ta": {"coordination": 5.8, "bond_A": 2.01, "bader_charge_e": 3.03}, "O": {"coordination": 3.2, "bond_A": 2.138, "bader_charge_e": -1.34}}, "mean_anion_shifts_from_fluorite_A": {"tetragonal_along_a": 0.303, "polar_along_c": 0.126, "antipolar_along_c": 0.092}}, "gap_eV": {"r²SCAN+rVV10": 4.39, "HSE06": 5.53}}}, "changes": {"from": "ZrO2, stress-free", "the barrier to uniform reversal by the tetragonal structure, in meV per formula unit": {"r²SCAN+rVV10": -1.1, "r²SCAN": -1.3, "PBEsol": -0.9, "LDA": -0.6, "HSE06": -1.4, "methods_agree_on_the_sign": "too close to tell"}, "the barrier to uniform reversal with the layers changing roles, in meV per formula unit": {"r²SCAN+rVV10": -6.3, "r²SCAN": -6.5, "PBEsol": -6.1, "HSE06": -6.0, "methods_agree_on_the_sign": "yes among these, but there is no value in LDA", "note": "The other case's record lists a doubt on this."}, "the barrier to uniform reversal across the cation planes, in meV per formula unit": {"r²SCAN+rVV10": 2.0, "r²SCAN": 1.7, "PBEsol": 1.5, "LDA": 2.0, "HSE06": 1.3, "methods_agree_on_the_sign": "too close to tell"}, "the barrier on the lowest free path found, in meV per formula unit": {"r²SCAN+rVV10": -5.9, "r²SCAN": -5.0, "PBEsol": -6.1, "LDA": -7.1, "HSE06": -5.7, "methods_agree_on_the_sign": "yes", "note": "The two paths differ in kind, as only one has its rows in step at its top."}, "the polarisation that reverses by the tetragonal structure, in μC/cm²": {"r²SCAN+rVV10": -0.2, "r²SCAN": -0.2, "PBEsol": -0.2, "LDA": 0.0, "methods_agree_on_the_sign": "too close to tell"}, "the polarisation that reverses across the cation planes, in μC/cm²": {"r²SCAN+rVV10": 0.1, "r²SCAN": 0.3, "PBEsol": 0.2, "LDA": 0.1, "methods_agree_on_the_sign": "too close to tell"}}, "r²SCAN+rVV10_structure_at_the_top_by_the_tetragonal_structure": {"cell_A": [[10.488, 0.0, 0.0], [0.0, 10.177, 0.0], [0.0, 0.0, 10.19]], "fractional_positions": {"Lu": "0.0044 0.0029 0.0131", "Zr": "0.0080 0.0044 0.5119; 0.9917 0.2473 0.2602; 0.9976 0.2469 0.7615; 0.0021 0.5028 0.0109; 0.0050 0.5046 0.5133; 0.9932 0.7503 0.2626; 0.9944 0.7502 0.7649; 0.2410 0.0045 0.2587; 0.2434 0.0011 0.7603; 0.2553 0.2431 0.0055; 0.2586 0.2463 0.5108; 0.2441 0.5018 0.7606; 0.2570 0.7502 0.0103; 0.2562 0.7448 0.5099; 0.5052 0.0027 0.0115; 0.5073 0.0001 0.5099; 0.4952 0.2451 0.2623; 0.4953 0.2450 0.7610; 0.5076 0.5045 0.0086; 0.5091 0.4986 0.5116; 0.4953 0.7467 0.2582; 0.4926 0.7463 0.7587; 0.7439 0.0064 0.2601; 0.7462 0.0007 0.7641; 0.7566 0.2462 0.0103; 0.7588 0.2468 0.5141; 0.7427 0.5050 0.2609; 0.7453 0.5029 0.7616; 0.7574 0.7502 0.0105; 0.7559 0.7488 0.5122", "Ta": "0.2399 0.5034 0.2562", "O": "0.1447 0.1384 0.1422; 0.1038 0.1376 0.3906; 0.1494 0.1290 0.6369; 0.1117 0.1384 0.8865; 0.0855 0.3962 0.1622; 0.1719 0.3945 0.3981; 0.0940 0.3817 0.6469; 0.1598 0.3900 0.9056; 0.1524 0.6285 0.1443; 0.1023 0.6336 0.3900; 0.1476 0.6305 0.6409; 0.1017 0.6344 0.8948; 0.0975 0.8806 0.1598; 0.1650 0.8919 0.4104; 0.0884 0.8869 0.6564; 0.1597 0.8835 0.9016; 0.3934 0.1243 0.1359; 0.3542 0.1113 0.3888; 0.3985 0.1173 0.6373; 0.3561 0.1141 0.8876; 0.3291 0.3695 0.1639; 0.4179 0.3518 0.4141; 0.3409 0.3613 0.6587; 0.4109 0.3588 0.9107; 0.3949 0.6171 0.1374; 0.3454 0.6061 0.3805; 0.3974 0.6173 0.6328; 0.3530 0.6168 0.8863; 0.3438 0.8664 0.1557; 0.4147 0.8505 0.4117; 0.3382 0.8597 0.6572; 0.4101 0.8596 0.9077; 0.6428 0.1342 0.1389; 0.6042 0.1309 0.3884; 0.6487 0.1302 0.6395; 0.6035 0.1333 0.8905; 0.5827 0.3907 0.1591; 0.6654 0.3869 0.4065; 0.5919 0.3851 0.6567; 0.6608 0.3896 0.9075; 0.6460 0.6337 0.1380; 0.5995 0.6301 0.3878; 0.6474 0.6303 0.6382; 0.6033 0.6343 0.8877; 0.5906 0.8888 0.1568; 0.6622 0.8874 0.4052; 0.5895 0.8854 0.6555; 0.6568 0.8897 0.9076; 0.8883 0.1243 0.1429; 0.8541 0.1168 0.3916; 0.8998 0.1199 0.6394; 0.8530 0.1216 0.8860; 0.8375 0.3684 0.1528; 0.9158 0.3620 0.4075; 0.8425 0.3655 0.6552; 0.9115 0.3622 0.9049; 0.8980 0.6220 0.1396; 0.8509 0.6172 0.3908; 0.8982 0.6191 0.6412; 0.8520 0.6144 0.8922; 0.8407 0.8654 0.1570; 0.9132 0.8617 0.4084; 0.8392 0.8645 0.6538; 0.9006 0.8604 0.9001"}}, "notes_on_the_results": {"doubts": ["In LDA the band with the layers changing roles settled on another way than in r²SCAN+rVV10, so its top (38.3 meV per formula unit) isn't counted as this route's barrier.", "In r²SCAN+rVV10 the band with the layers changing roles turns sharply at its highest image, which thus wasn't climbing when the band ended. So that barrier is only that image's height, and may be no saddle's."]}, "run_times": ["tighter r²SCAN+rVV10 relaxations of the phases in our DFT code, 12 runs (96 atoms): 45 to 210 s each on 8 vCPUs (AMD EPYC, Intel Xeon).", "one route's r²SCAN+rVV10 relaxations and elastic bands in our DFT code, with starts and steps from PET-MAD, 4 runs (96 atoms): 528 to 1,782 s each on 8 vCPUs (AMD EPYC, Intel Xeon).", "a search for paths with PET-MAD, and its r²SCAN+rVV10 saddles in our DFT code, 2 runs (96 atoms): 1,181 to 1,319 s each on 16 vCPUs (Intel Xeon 6975P-C, Intel Xeon Platinum 8375C).", "r²SCAN+rVV10 single points in our DFT code, with a search for lower electronic states and Bader charges (96 atoms): 2,568 s on 8 vCPUs (Intel Xeon).", "the phases, bands and saddle relaxed again in r²SCAN, in our DFT code, with steps from PET-MAD (96 atoms): 2,008 s on 8 vCPUs (Intel Xeon).", "tighter r²SCAN relaxations of the phases in our DFT code (96 atoms): 294 s on 8 vCPUs (AMD EPYC).", "r²SCAN single points in our DFT code, with a search for lower electronic states (96 atoms): 782 s on 8 vCPUs (Intel Xeon).", "the phases, bands and saddle relaxed again in PBEsol, in our DFT code, with steps from PET-MAD (96 atoms): 1,850 s on 8 vCPUs (Intel Xeon).", "tighter PBEsol relaxations of the phases in our DFT code (96 atoms): 206 s on 8 vCPUs (AMD EPYC).", "PBEsol single points in our DFT code, with a search for lower electronic states (96 atoms): 137 s on 8 vCPUs (AMD EPYC).", "the phases, bands and saddle relaxed again in LDA, in our DFT code, with steps from PET-MAD (96 atoms): 5,280 s on 8 vCPUs (Intel Xeon).", "tighter LDA relaxations of the phases in our DFT code (96 atoms): 103 s on 8 vCPUs (AMD EPYC).", "LDA single points in our DFT code, with a search for lower electronic states (96 atoms): 236 s on 8 vCPUs (AMD EPYC).", "HSE06 single points in our DFT code, with a search for lower electronic states, 2 runs (96 atoms): 64 to 91 s each on one H100.", "r²SCAN+rVV10 single points in our DFT code, with a search for lower electronic states and Berry phases (96 atoms): 1,194 s on 16 vCPUs (Intel Xeon 6975P-C).", "r²SCAN single points in our DFT code, with a search for lower electronic states and Berry phases (96 atoms): 1,338 s on 8 vCPUs (AMD EPYC).", "PBEsol single points in our DFT code, with a search for lower electronic states and Berry phases (96 atoms): 734 s on 8 vCPUs (Intel Xeon).", "LDA single points in our DFT code, with a search for lower electronic states and Berry phases (96 atoms): 388 s on 8 vCPUs (AMD EPYC).", "r²SCAN+rVV10 single points in our DFT code, with a search for lower electronic states, 2 runs (96 atoms): 133 to 147 s each on 16 vCPUs (Intel Xeon 6975P-C).", "r²SCAN+rVV10 single points in our DFT code, with a search for lower electronic states (96 atoms): 241 s on 8 vCPUs (Intel Xeon)."]}